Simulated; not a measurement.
{"material": "R-3m MoB₂(10-11) on I4/mcm Mo₅Si₃(110)", "family": "joints between two conductors", "design": {"substrate": "Mo5Si3", "film": "MoB2", "fit": 1}, "method": "One abrupt interface between two stoichiometric slabs in vacuum, at 0 K, with the film strained to the substrate. Indices are on the axes of each space group's standard setting. Each crystal was relaxed beforehand in r²SCAN+rVV10 in VASP. The learned potential PET-MAD ranked its faces and endings, and with D3 chose the arrangement, and but for magnetic metals and some other magnets set the film's thinning and inner displacements and each slab's far face, which DFT holds as they are. r²SCAN+rVV10 in our DFT code (PAW, 480 eV, dipole correction) relaxed up to 6 Å on each side of the interface, and the same atoms of each slab alone, for up to three pairs of endings. The values are those of the pair with the highest work of separation less the cost of its two cuts, which is the potential's less what the bare slabs gain in DFT.", "check_against_measurements": {"summary": "The works were compared with published values for 30 pairs. The 6 pairs of solid elements, whose values rest on estimated surface energies, were 0.27 J/m² off (root mean square), but the 24 of a metal on a carbide, nitride or boride, mostly measured as liquid drops and then raised by 28% (the median by which the solid metals' calculated surface energies exceed their liquids' measured surface tensions), were 1.3 J/m² too high on average, and their differences hardly beat predicting none (1.15 against 1.26 J/m²). The work functions of 41 faces, nearly all of elements, were 0.31 eV off, and 0.11 eV too low on average. Works between other compounds, and the distance, are unchecked. About a fifth of the library was added after this comparison: most of its magnets, ordered alloys and semimetals, every crystal of over 24 atoms, and those with Pr, Nd or a noble gas.", "properties": {"work of separation": {"bar": "missed, with an error in a change of 1.18 J/m², against a bar of 0.45 and 1.44 for predicting no change", "least_change_taken_as_resolved": "1.45 J/m²"}, "contact potential": {"bar": "missed, with an error in a change of 0.41 eV, against a bar of 0.30 and 0.82 for predicting no change", "least_change_taken_as_resolved": "0.45 eV"}}}, "warnings": ["Nothing tests how far the two crystals would react in time, or whether this interface could be grown. Other faces, endings or oxygen contents can give very different values."], "substrate": {"formula": "Mo5Si3", "space_group": "I4/mcm", "lattice_lengths_A": [9.634, 9.634, 4.892], "face": "(110)", "cells_in_the_ending": 1, "outer_planes_before_relaxing": "Mo₂Si, Mo₂ at 1.0 Å, Mo₂Si₂ at 2.4 Å", "on_the_relaxed_bare_face": "each element's outermost atom lies at a depth of 0.0 Å for Si and 0.2 Å for Mo", "bare_work_function_eV": 4.57}, "film": {"formula": "MoB2", "space_group": "R-3m", "lattice_lengths_A": [3.009, 3.009, 20.905], "face": "(10-11)", "cells_in_the_ending": 1, "outer_planes_before_relaxing": "B, B at 0.9 Å, MoB at 1.4 Å, MoB at 2.1 Å", "on_the_relaxed_bare_face": "each element's outermost atom lies at a depth of 0.0 Å for B and 1.6 Å for Mo", "note": "The lattice lengths are the unstrained crystal's, and the bare levels the strained film's.", "bare_work_function_eV": 5.26}, "fit": "5 cells of MoB₂(10-11) on 3 of Mo₅Si₃(110), with [2-531] along [1-13], in 100.0 Å² and 246 atoms; the film is strained by −2.5% and −3.0% in the plane and +1.4% along its normal", "values": {"work_of_separation_J_per_m2": 5.21, "shortest_distance_across_A": 2.12, "contact_potential_eV": 0.68}, "standard_errors": {"work_of_separation_J_per_m2": 0.18, "contact_potential_eV": 0.39}, "definitions": {"work_of_separation_J_per_m2": "The energy to part the interface into two relaxed slabs, with the film still strained.", "shortest_distance_across_A": "The shortest distance between an atom of the substrate and one of the film.", "contact_potential_eV": "The film's work function less the substrate's, on the bare faces that join.", "standard_errors": "Rough allowances for tied endings, a field in a slab, charge in r²SCAN's bands or a semimetal's gap on the k-mesh. They aren't statistical, and leave out the method's own error."}, "search": ["the learned potential PET-MAD, with D3's dispersion, relaxed 72 placings of 9 pairs of endings, and has a work of separation of 5.24 J/m² for this one", "Mo₅Si₃ ends, before relaxing and in one cell of its face, in Mo₂Si, Mo₂ at 1.0 Å, Mo₂Si₂ at 2.4 Å", "MoB₂ ends, before relaxing and in one cell of its face, in B, B at 0.9 Å, MoB at 1.4 Å, MoB at 2.1 Å"], "other_endings": ["in the same DFT with MoB₂ ending in B, MoB at 0.5 Å, MoB at 1.2 Å, B at 1.7 Å, which ranks 0.29 J/m² behind: contact potential +0.62 eV and work of separation 4.66 J/m², with a bare work function of 5.19 eV for MoB₂ and B–Si nearest across (its joined cell's furthest atom, of B, moved 0.40 Å)", "in the same DFT with MoB₂ ending in MoB, MoB at 0.8 Å, B at 1.3 Å, B at 2.2 Å, which ranks 0.31 J/m² behind: contact potential −0.10 eV and work of separation 4.85 J/m², with a bare work function of 4.48 eV for MoB₂ and B–Mo nearest across (its joined cell's furthest atom, of B, moved 0.52 Å)", "another pair of endings ties with the first, in this ranking or in the potential's alone, so its values could have come first"], "bonding": "shortest distance across 2.12 Å (B–Si, the film's atom first); contacts within 1.17 times their covalent radii and 0.7 Å of both atoms' shortest: B–Si 2.0 per nm² at 2.12–2.15 Å, B–Mo 35.0 per nm² at 2.16–2.75 Å, Mo–Mo 7.0 per nm² at 2.62–2.98 Å", "structure": {"cell_A": [[7.338, 6.812, 0.0], [-7.338, 6.812, 0.0], [0.0, 0.0, 40.32]], "symbols": "Si Si Mo Mo Si Mo Mo Mo Mo Si Si Mo Mo Si Mo Mo Si Si Mo Mo Si Mo Mo Mo Mo Si Si Mo Mo Si Mo Mo Si Si Mo Mo Si Mo Mo Mo Mo Si Si Mo Mo Si Mo Mo Si Si Mo Mo Si Mo Mo Mo Mo Si Si Mo Mo Si Mo Mo Si Si Mo Mo Si Mo Mo Mo Mo Si Si Mo Mo Si Mo Mo Si Si Mo Mo Si Mo Mo Mo Mo Si Si Mo Mo Si Mo Mo B Mo Mo B B B B Mo Mo B B B B Mo Mo B B B B Mo Mo B B B B Mo Mo B B B B Mo Mo B B B B Mo Mo B B B B Mo Mo B B B B Mo Mo B B B B Mo Mo B B B B Mo Mo B B B B Mo Mo B B B B Mo Mo B B B B Mo Mo B B B B Mo Mo B B B B Mo Mo B B B B Mo Mo B B B B Mo Mo B B B B Mo Mo B B B B Mo Mo B B B B Mo Mo B B B B Mo Mo B B B B Mo Mo B B B B Mo Mo B B B B Mo Mo B B B", "substrate_atoms": 96, "positions_from_the_learned_potential_A": [[-3.67, 6.82, 7.35], [-6.12, 6.81, 7.35], [-0.0, 11.57, 8.38], [0.0, 8.88, 8.38], [2.45, 10.22, 8.37], [2.44, 7.85, 9.36], [-4.89, 5.78, 9.36], [1.22, 10.22, 10.76], [-1.23, 10.22, 10.76], [0.0, 12.52, 10.74], [-0.0, 7.92, 10.74], [-4.89, 5.81, 12.11], [2.45, 7.81, 12.11], [2.45, 10.22, 13.02], [-0.0, 8.86, 13.14], [0.0, 11.58, 13.14], [-6.12, 6.81, 14.14], [-3.67, 6.81, 14.14], [-4.9, 4.75, 15.14], [2.46, 8.87, 15.14], [-0.0, 10.2, 15.24], [0.03, 7.8, 16.2], [-0.03, 12.6, 16.13], [-1.21, 10.1, 17.53], [1.21, 10.19, 17.51], [-4.94, 5.72, 17.53], [2.49, 7.91, 17.52], [-0.12, 12.52, 18.76], [0.11, 7.79, 19.06], [-0.03, 10.14, 20.0], [2.44, 8.94, 19.88], [-5.18, 4.88, 19.93], [6.11, 6.82, 7.35], [3.66, 6.81, 7.35], [2.44, 4.76, 8.38], [-4.89, 8.88, 8.38], [-2.44, 10.22, 8.37], [-2.45, 7.85, 9.36], [4.89, 5.78, 9.36], [-3.67, 10.22, 10.76], [1.22, 3.41, 10.76], [2.45, 5.71, 10.74], [-4.9, 7.92, 10.74], [4.89, 5.81, 12.11], [-2.45, 7.81, 12.11], [-2.45, 10.22, 13.02], [-4.89, 8.86, 13.14], [2.45, 4.76, 13.14], [3.67, 6.81, 14.14], [6.12, 6.81, 14.14], [4.89, 4.74, 15.12], [-2.45, 8.86, 15.14], [2.45, 3.4, 15.26], [-4.93, 7.82, 16.19], [2.49, 5.8, 16.19], [1.24, 3.45, 17.55], [-3.67, 10.14, 17.56], [4.9, 5.66, 17.47], [-2.46, 7.86, 17.5], [2.68, 5.81, 18.95], [-5.14, 7.79, 19.05], [2.53, 3.37, 19.94], [-2.49, 8.56, 19.86], [-2.31, 11.38, 19.83], [1.22, 6.82, 7.35], [-1.23, 6.81, 7.35], [-2.45, 4.76, 8.38], [4.89, 8.88, 8.38], [0.0, 3.41, 8.37], [-0.0, 1.04, 9.36], [0.0, 5.78, 9.36], [-1.22, 3.41, 10.76], [3.66, 10.22, 10.76], [-2.44, 5.71, 10.74], [4.89, 7.92, 10.74], [0.0, 5.81, 12.11], [0.0, 1.0, 12.11], [0.0, 3.41, 13.02], [4.89, 8.86, 13.14], [-2.45, 4.76, 13.14], [-1.22, 6.81, 14.14], [1.22, 6.81, 14.14], [0.01, 4.76, 15.15], [-0.0, 2.08, 15.13], [-2.44, 3.42, 15.27], [4.9, 7.84, 16.15], [-2.46, 5.8, 16.18], [-3.68, 3.45, 17.57], [-1.23, 3.49, 17.58], [0.04, 5.74, 17.55], [-0.02, 1.13, 17.48], [-2.5, 5.8, 18.96], [4.96, 7.86, 18.83], [-2.53, 3.41, 19.93], [-0.11, 2.22, 19.85], [0.19, 4.93, 19.96], [-1.15, 4.38, 32.97], [4.71, 6.59, 32.84], [-2.62, 2.82, 32.5], [-2.62, 4.99, 32.48], [-1.16, 1.21, 32.05], [4.72, 7.91, 31.08], [-2.62, 4.1, 30.63], [-2.62, 6.27, 30.38], [-1.16, 2.48, 29.98], [-1.15, 4.64, 29.7], [4.71, 7.64, 29.33], [6.18, 7.58, 28.45], [-1.15, 3.78, 28.05], [-1.15, 5.94, 27.77], [4.71, 8.96, 27.37], [-2.62, 4.31, 27.08], [6.18, 7.32, 26.7], [4.71, 7.26, 25.81], [-2.62, 3.46, 25.45], [-2.62, 5.62, 25.17], [-1.15, 1.82, 24.76], [-1.16, 3.97, 24.5], [4.72, 7.04, 24.04], [6.18, 6.93, 23.17], [-1.15, 3.13, 22.86], [-1.15, 5.3, 22.6], [4.73, 8.33, 22.04], [-2.62, 3.69, 22.03], [6.17, 6.75, 20.79], [4.48, 6.57, 20.51], [1.78, 4.38, 32.97], [-7.03, 6.59, 32.84], [0.31, 2.82, 32.5], [0.31, 4.99, 32.48], [-5.56, 8.03, 32.05], [0.31, 1.1, 31.08], [0.31, 4.1, 30.63], [0.31, 6.27, 30.38], [1.78, 2.48, 29.98], [1.78, 4.64, 29.7], [0.31, 0.83, 29.33], [-5.56, 7.58, 28.45], [1.78, 3.78, 28.05], [1.78, 5.94, 27.77], [0.31, 2.15, 27.37], [0.31, 4.31, 27.08], [-5.56, 7.32, 26.7], [0.31, 0.44, 25.82], [0.31, 3.45, 25.45], [0.31, 5.61, 25.15], [1.78, 1.83, 24.77], [1.78, 3.99, 24.48], [-7.03, 6.95, 24.07], [-5.54, 6.92, 23.2], [1.76, 3.14, 22.84], [1.74, 5.3, 22.55], [0.32, 1.47, 22.27], [0.29, 3.64, 21.87], [-5.44, 6.71, 21.41], [-6.82, 6.84, 20.49], [4.72, 4.38, 32.97], [-4.09, 6.59, 32.84], [-4.09, 9.63, 32.5], [3.25, 4.99, 32.48], [-2.62, 8.03, 32.05], [-4.09, 7.91, 31.08], [3.25, 4.1, 30.63], [3.25, 6.27, 30.38], [-2.62, 9.29, 29.98], [4.72, 4.64, 29.7], [-4.09, 7.64, 29.33], [-2.62, 7.58, 28.45], [-2.62, 10.59, 28.05], [4.72, 5.94, 27.77], [-4.09, 8.96, 27.37], [3.25, 4.31, 27.08], [-2.62, 7.32, 26.7], [-4.09, 7.26, 25.83], [3.25, 3.47, 25.44], [3.26, 5.62, 25.14], [-2.62, 8.65, 24.77], [-2.62, 10.81, 24.47], [-4.09, 7.02, 24.09], [-2.62, 6.94, 23.22], [-2.62, 9.98, 22.84], [4.73, 5.35, 22.51], [-4.07, 8.34, 22.2], [3.27, 3.71, 21.93], [-2.58, 6.7, 21.45], [-3.95, 6.68, 20.55], [-4.09, 4.38, 32.97], [1.78, 6.59, 32.84], [1.78, 9.63, 32.5], [1.78, 11.8, 32.48], [3.25, 8.03, 32.05], [1.78, 7.91, 31.08], [1.78, 10.91, 30.63], [-5.56, 6.27, 30.38], [3.25, 9.29, 29.98], [-4.09, 4.64, 29.7], [1.78, 7.64, 29.33], [3.25, 7.58, 28.45], [3.25, 10.59, 28.05], [-4.09, 5.94, 27.77], [1.78, 8.96, 27.37], [1.78, 11.12, 27.08], [3.25, 7.32, 26.7], [1.78, 7.26, 25.83], [1.77, 10.28, 25.44], [-5.55, 5.62, 25.13], [3.24, 8.64, 24.77], [-4.08, 3.98, 24.5], [1.78, 6.97, 24.11], [3.24, 6.94, 23.18], [3.25, 9.95, 22.86], [-4.08, 5.31, 22.59], [1.75, 8.31, 22.32], [1.82, 10.45, 21.85], [3.12, 6.75, 21.38], [1.63, 6.77, 20.58], [0.31, 11.2, 32.97], [-1.16, 6.59, 32.84], [-1.15, 9.63, 32.5], [-1.16, 11.8, 32.48], [0.31, 8.03, 32.05], [-1.16, 7.91, 31.08], [-1.16, 10.91, 30.63], [6.18, 6.27, 30.38], [0.31, 9.29, 29.98], [0.31, 11.45, 29.7], [-1.16, 7.64, 29.33], [0.31, 7.58, 28.45], [0.31, 10.59, 28.05], [0.31, 12.75, 27.77], [-1.16, 8.96, 27.37], [-1.15, 11.12, 27.08], [0.31, 7.32, 26.7], [-1.16, 7.26, 25.83], [-1.15, 10.29, 25.43], [-1.17, 12.44, 25.13], [0.31, 8.66, 24.78], [0.31, 10.82, 24.44], [-1.16, 7.0, 24.11], [0.3, 6.91, 23.25], [0.31, 9.99, 22.81], [0.32, 12.14, 22.42], [-1.14, 8.32, 22.25], [-1.21, 10.5, 21.86], [0.25, 6.69, 21.48], [-1.17, 6.68, 20.57]], "relaxed_positions_A": [[-3.67, 6.82, 7.35], [-6.12, 6.81, 7.35], [-0.0, 11.57, 8.38], [0.0, 8.88, 8.38], [2.45, 10.22, 8.37], [2.44, 7.85, 9.36], [-4.89, 5.78, 9.36], [1.22, 10.22, 10.76], [-1.23, 10.22, 10.76], [0.0, 12.52, 10.74], [-0.0, 7.92, 10.74], [-4.89, 5.81, 12.11], [2.45, 7.81, 12.11], [2.45, 10.22, 13.02], [0.0, 8.86, 13.14], [0.0, 11.58, 13.14], [-6.12, 6.81, 14.14], [-3.67, 6.81, 14.14], [-4.89, 4.77, 15.14], [2.46, 8.86, 15.14], [-0.01, 10.19, 15.25], [0.01, 7.79, 16.22], [-0.01, 12.6, 16.13], [-1.2, 10.11, 17.52], [1.22, 10.18, 17.49], [-4.93, 5.71, 17.54], [2.48, 7.92, 17.53], [-0.08, 12.53, 18.76], [0.12, 7.77, 19.08], [0.02, 10.15, 19.89], [2.47, 8.9, 19.88], [-5.09, 4.77, 19.94], [6.11, 6.82, 7.35], [3.66, 6.81, 7.35], [2.44, 4.76, 8.38], [-4.89, 8.88, 8.38], [-2.44, 10.22, 8.37], [-2.45, 7.85, 9.36], [4.89, 5.78, 9.36], [-3.67, 10.22, 10.76], [1.22, 3.41, 10.76], [2.45, 5.71, 10.74], [-4.9, 7.92, 10.74], [4.89, 5.81, 12.11], [-2.45, 7.81, 12.11], [-2.45, 10.22, 13.02], [-4.89, 8.86, 13.14], [2.45, 4.76, 13.14], [3.67, 6.81, 14.14], [6.12, 6.81, 14.14], [4.89, 4.75, 15.13], [-2.45, 8.85, 15.13], [2.46, 3.4, 15.28], [-4.91, 7.82, 16.21], [2.47, 5.8, 16.19], [1.24, 3.45, 17.55], [-3.67, 10.16, 17.58], [4.91, 5.63, 17.5], [-2.46, 7.89, 17.55], [2.7, 5.8, 18.98], [-5.13, 7.8, 19.08], [2.52, 3.38, 19.94], [-2.42, 8.68, 19.9], [-2.25, 11.37, 19.87], [1.22, 6.82, 7.35], [-1.23, 6.81, 7.35], [-2.45, 4.76, 8.38], [4.89, 8.88, 8.38], [0.0, 3.41, 8.37], [-0.0, 1.04, 9.36], [0.0, 5.78, 9.36], [-1.22, 3.41, 10.76], [3.66, 10.22, 10.76], [-2.44, 5.71, 10.74], [4.89, 7.92, 10.74], [0.0, 5.81, 12.11], [0.0, 1.0, 12.11], [0.0, 3.41, 13.02], [4.89, 8.86, 13.14], [-2.45, 4.76, 13.14], [-1.22, 6.81, 14.14], [1.22, 6.81, 14.14], [0.01, 4.78, 15.15], [-0.0, 2.07, 15.14], [-2.44, 3.42, 15.27], [4.9, 7.82, 16.16], [-2.45, 5.83, 16.2], [-3.66, 3.45, 17.56], [-1.24, 3.49, 17.57], [0.03, 5.72, 17.56], [0.0, 1.14, 17.48], [-2.52, 5.8, 19.01], [4.95, 7.9, 18.81], [-2.54, 3.43, 19.95], [-0.11, 2.24, 19.83], [0.16, 4.86, 19.98], [-1.19, 4.33, 33.02], [4.68, 6.54, 32.89], [-2.66, 2.77, 32.55], [-2.66, 4.94, 32.53], [-1.19, 1.16, 32.1], [4.68, 7.86, 31.13], [-2.66, 4.04, 30.68], [-2.66, 6.22, 30.43], [-1.19, 2.43, 30.03], [-1.19, 4.59, 29.75], [4.68, 7.59, 29.38], [6.15, 7.53, 28.5], [-1.19, 3.73, 28.1], [-1.19, 5.89, 27.82], [4.68, 8.91, 27.42], [-2.66, 4.26, 27.13], [6.15, 7.27, 26.75], [4.68, 7.21, 25.85], [-2.66, 3.41, 25.49], [-2.66, 5.57, 25.21], [-1.18, 1.76, 24.8], [-1.19, 3.92, 24.53], [4.68, 6.98, 24.08], [6.15, 6.85, 23.19], [-1.17, 3.08, 22.89], [-1.19, 5.24, 22.61], [4.7, 8.27, 22.1], [-2.64, 3.61, 22.06], [6.16, 6.91, 20.59], [4.48, 6.55, 20.53], [1.74, 4.33, 33.02], [-7.06, 6.54, 32.89], [0.28, 2.77, 32.55], [0.27, 4.94, 32.53], [-5.6, 7.97, 32.1], [0.28, 1.05, 31.13], [0.27, 4.04, 30.68], [0.28, 6.22, 30.43], [1.74, 2.43, 30.03], [1.74, 4.59, 29.75], [0.27, 0.78, 29.38], [-5.6, 7.53, 28.5], [1.74, 3.73, 28.1], [1.74, 5.89, 27.82], [0.27, 2.1, 27.42], [0.28, 4.26, 27.13], [-5.6, 7.27, 26.75], [0.28, 0.38, 25.86], [0.28, 3.41, 25.49], [0.28, 5.56, 25.19], [1.74, 1.77, 24.8], [1.74, 3.92, 24.51], [-7.07, 6.89, 24.1], [-5.59, 6.82, 23.22], [1.71, 3.08, 22.87], [1.71, 5.25, 22.56], [0.28, 1.41, 22.28], [0.24, 3.58, 21.89], [-5.47, 6.67, 21.4], [-6.82, 6.9, 20.47], [4.68, 4.33, 33.02], [-4.13, 6.54, 32.89], [-4.13, 9.58, 32.55], [3.21, 4.94, 32.53], [-2.66, 7.97, 32.1], [-4.13, 7.86, 31.13], [3.21, 4.04, 30.68], [3.21, 6.22, 30.43], [-2.66, 9.24, 30.03], [4.68, 4.59, 29.75], [-4.13, 7.59, 29.38], [-2.66, 7.53, 28.5], [-2.66, 10.54, 28.1], [4.68, 5.89, 27.82], [-4.13, 8.91, 27.42], [3.21, 4.26, 27.13], [-2.66, 7.27, 26.75], [-4.13, 7.2, 25.87], [3.21, 3.42, 25.49], [3.21, 5.57, 25.18], [-2.66, 8.6, 24.8], [-2.66, 10.76, 24.51], [-4.13, 6.94, 24.13], [-2.66, 6.87, 23.26], [-2.66, 9.93, 22.87], [4.66, 5.28, 22.55], [-4.12, 8.26, 22.26], [3.22, 3.62, 21.96], [-2.6, 6.69, 21.47], [-3.97, 6.67, 20.59], [-4.13, 4.33, 33.02], [1.74, 6.54, 32.89], [1.74, 9.58, 32.55], [1.74, 11.75, 32.53], [3.21, 7.97, 32.1], [1.74, 7.86, 31.13], [1.74, 10.86, 30.68], [-5.59, 6.22, 30.43], [3.21, 9.24, 30.03], [-4.13, 4.59, 29.75], [1.74, 7.59, 29.38], [3.21, 7.53, 28.5], [3.21, 10.54, 28.1], [-4.13, 5.89, 27.82], [1.74, 8.91, 27.42], [1.74, 11.07, 27.13], [3.21, 7.27, 26.75], [1.74, 7.2, 25.87], [1.73, 10.24, 25.48], [-5.59, 5.57, 25.18], [3.21, 8.59, 24.8], [-4.12, 3.93, 24.52], [1.74, 6.93, 24.15], [3.21, 6.88, 23.22], [3.21, 9.9, 22.89], [-4.11, 5.25, 22.59], [1.7, 8.26, 22.33], [1.81, 10.39, 21.87], [3.1, 6.7, 21.41], [1.61, 6.74, 20.6], [0.28, 11.14, 33.02], [-1.19, 6.54, 32.89], [-1.19, 9.58, 32.55], [-1.19, 11.75, 32.53], [0.28, 7.97, 32.1], [-1.19, 7.86, 31.13], [-1.19, 10.86, 30.68], [6.15, 6.22, 30.43], [0.28, 9.24, 30.03], [0.28, 11.4, 29.75], [-1.19, 7.59, 29.38], [0.27, 7.53, 28.5], [0.28, 10.54, 28.1], [0.28, 12.7, 27.82], [-1.19, 8.91, 27.42], [-1.19, 11.07, 27.13], [0.27, 7.27, 26.75], [-1.19, 7.2, 25.88], [-1.19, 10.24, 25.48], [-1.2, 12.39, 25.17], [0.27, 8.6, 24.81], [0.27, 10.75, 24.47], [-1.2, 6.94, 24.16], [0.27, 6.84, 23.28], [0.27, 9.95, 22.82], [0.26, 12.09, 22.29], [-1.18, 8.25, 22.31], [-1.25, 10.42, 21.86], [0.23, 6.65, 21.51], [-1.19, 6.68, 20.6]], "largest_force_eV_per_A": 0.05}, "run_times": ["structure search with the learned potential PET-MAD and D3 (246 atoms): 645 s on 16 vCPUs (AMD EPYC).", "r²SCAN+rVV10 relaxation of a slab in our DFT code, 7 runs (96 to 246 atoms): 119 to 1,059 s each on 16 vCPUs (Intel Xeon).", "r²SCAN+rVV10 single point of a slab in our DFT code, 3 runs (246 atoms): 403 to 513 s each on 60 vCPUs (Intel Xeon).", "r²SCAN+rVV10 single point of a slab in our DFT code, 4 runs (96 to 150 atoms): 140 to 356 s each on 16 vCPUs (Intel Xeon)."]}